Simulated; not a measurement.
{"formula": "HgCdTe2", "space_group": "Cm", "property": "surface energy and band edges", "of": {"face": "(0 0 1)", "terminations": ["half a plane of Hg, with Te at 0.49 Å and Cd at 1.96 Å beneath it as cut", "half a plane of Hg, with Te at 1.48 Å and Hg at 1.97 Å beneath it as cut"]}, "method": {"name": "r²SCAN+rVV10 on a slab", "program": "dft"}, "notes": ["The cut leaves half of one plane on each side, and a face that ends in a whole plane can have very different values.", "The cut breaks 8.5 Hg–Te (2.83 Å) bonds per nm², for the two new faces together.", "The slab's two sides differ, so its energy and stress are their means, and any pair of numbers is in the order of the terminations.", "The slab is bare and stoichiometric. A learned potential (PET-OMat) chose its cut.", "The values leave out spin–orbit coupling.", "The remaining notes are on the crystal's structure and ground state.", "The ground state's two gaps alone don't show whether spin–orbit coupling has inverted the bands.", "With spin–orbit coupling a gap in r²SCAN+rVV10 is usually too narrow, unless the bands are inverted, so it needn't be nearer the real one than the gap without."], "caution": "Some of these results are doubtful; see the notes after them.", "structure": {"cell": {"a": 15.299, "b": 4.614, "c": 7.979, "beta": 100.05}, "sites": [["Hg", "2a", 0, 0, 0], ["Hg", "2a", 0.25, 0, 0.7497], ["Cd", "2a", 0.5001, 0, 0.4996], ["Cd", "2a", 0.7501, 0, 0.2491], ["Te", "2a", 0.1878, 0, 0.0629], ["Te", "2a", 0.4376, 0, 0.812], ["Te", "2a", 0.6872, 0, 0.5613], ["Te", "2a", 0.9374, 0, 0.3134]], "relaxed_in": "r²SCAN+rVV10", "starting_structure": "a calculated one from the Alexandria database", "slab": {"atoms": 48, "thickness_A": 23.6, "surface_cell": {"a": 7.99, "b": 9.23, "gamma": 106.8}}}, "values": {"mean_surface_energy_J_per_m2": null, "ionisation_energy_eV": null, "electron_affinity_eV": null}, "ground_state": {"method": "r²SCAN+rVV10", "program": "dft", "energy_above_hull_meV_per_atom": 5, "magnetic_order": "none"}, "notes_on_the_results": {"notes": ["As cut, the slab seems to have an electric field inside, from a polar cut or from charge that passes between its sides, and it wasn't relaxed. Another termination of this face needn't have one. Such a field tilts a slab's levels, and makes its energy depend on its thickness. So its figures are unreliable, and none is given as a value.", "The remaining notes are on the crystal's structure and ground state.", "In r²SCAN+rVV10, a gap as narrow as this crystal's is often half the real one, or less."], "on_the_method": {"known_error": "None applies, since it gives no value."}}, "run_times": {"this_property": ["The learned potential PET-OMat, first guess at the structure, which DFT may not use (8 atoms): 10 s on 4 vCPUs (Intel Xeon).", "The learned potential PET-OMat, screening and relaxations of candidate slabs, 4 runs (at most 128 atoms): from 28 s (1 face) to 2.8 min (16 faces) on 16 vCPUs, summing to 4.5 min.", "r²SCAN+rVV10 relaxation in a fixed cell, 9 runs (cell with vacuum): from 38 s (16 atoms, 15 k-points, 6 steps) to 3.7 min (64 atoms, 5 k-points, 8 steps) on 16 vCPUs (AMD EPYC), summing to 15 min.", "r²SCAN+rVV10 single point, 28 runs: from 17 s (8 atoms, 210 k-points) to 4.5 min (64 atoms, 36 k-points, cell with vacuum) on 16 vCPUs, summing to 44 min.", "r²SCAN+rVV10 single point, 4 runs: from 25 s (8 atoms, 120 k-points) to 42 s (16 atoms, 15 k-points, cell with vacuum) on 4 vCPUs (AMD EPYC), summing to 2.2 min.", "r²SCAN+rVV10 single point with band energies, 3 runs (64 atoms, cell with vacuum): from 3.6 min (14 k-points, bands at 13 k-points) to 4.5 min (8 k-points, bands at 17 k-points) on 16 vCPUs (AMD EPYC), summing to 12 min.", "r²SCAN+rVV10 single point with band energies, 2 runs (8 atoms, bands at 1 k-point): 14 s (64 k-points) and 17 s (80 k-points) on 4 vCPUs (AMD EPYC).", "HSE06 single point (8 atoms, 64 k-points): 17 s on 16 vCPUs (AMD EPYC).", "HSE06 single point, 2 runs (40 atoms, cell with vacuum): 30 min (6 k-points) and 36 min (4 k-points) on 32 vCPUs (AMD EPYC).", "HSE06 single point, 2 runs (cell with vacuum): 15 min (16 atoms, 15 k-points) and 75 min (40 atoms, 4 k-points) on 16 vCPUs (AMD EPYC).", "Together these used 80 vCPU-hours.", "These runs were for 7 cuts of its faces together."]}}